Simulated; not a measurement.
{"formula": "NaAmW2O8", "space_group": "I-4", "property": "band gap", "method": {"name": "HSE06, without phonons or spin–orbit coupling", "program": "our DFT code", "known_error": "We have no test on such magnets, and in our tests on four magnetic dioxides of actinides HSE06 missed the measured gap by 0.3 eV on average."}, "notes": ["The least direct gap is taken within one spin.", "With americium this gap may depend on the code: in our one test, of its diiodide, VASP's was 0.4 eV narrower than our DFT code's.", "HSE06's band edges were sought on its k-mesh, at points where the ground state's bands lie at or near their edges, and where its own levels pointed to a narrower gap. So a place that symmetry doesn't fix is usually taken from those bands, and is only rough.", "HSE06 with spin–orbit coupling isn't set up here for magnets.", "Spin–orbit coupling, which is left out, splits a partly filled f shell, and may change this gap markedly.", "Coordinates of k are in the reciprocal axes of the conventional cell.", "The remaining notes are on the crystal's structure and ground state.", "Nearly all the compounds of Am from which the hull is built are copies of like elements' compounds, so a missing competing phase is likelier than usual.", "A partly filled 5f shell has several states in r²SCAN, and a calculation can end in one that is up to 0.1 eV per atom above the lowest, with another gap and another ranking of the magnetic orders. In our tests against measurement, r²SCAN bound trivalent americium too weakly, by about 0.8 eV for each Am atom, and tetravalent by 0.4. So it can make americium divalent where it really isn't.", "The ground state's moments on americium are the spins alone, without the orbital moments that spin–orbit coupling brings. In trivalent americium, the usual kind, the orbital moment cancels the spin, so americium may really have no moment.", "r²SCAN puts the filled 5f levels of americium too high and the empty ones too low, so the real gap may be much wider than r²SCAN's, as it was by 1.5 to 2 eV in our tests of three dioxides.", "The ground state's two gaps alone don't show whether spin–orbit coupling has inverted the bands.", "r²SCAN can choose the wrong magnetic order, or give one to a crystal that really has none."], "caution": "The crystal's structure or ground state is in some doubt; see the notes after the results.", "structure": {"cell": {"a": 5.288, "c": 11.351}, "sites": [["Na", "2a", 0, 0, 0], ["Am", "2c", 0, 0.5, 0.25], ["W", "2b", 0, 0, 0.5], ["W", "2d", 0, 0.5, 0.75], ["O", "8g", 0.1489, 0.2367, 0.4113], ["O", "8g", 0.1577, 0.7387, 0.8343]], "relaxed_in": "r²SCAN", "starting_structure": "a guess, made by putting other elements into another crystal's structure, with its cell estimated from like compounds, by learned potentials and a fit to DFT's volumes"}, "values": {"band_gap_eV": 3.52, "gap_type": "indirect", "valence_top_at": "near k = (0.21, 0.36, 1)", "conduction_bottom_at": "Γ", "least_direct_gap_eV": 3.59, "least_direct_gap_at": "near k = (0.07, 0.24, 0)", "band_gap_with_spin_orbit_eV": null}, "ground_state": {"method": "r²SCAN", "program": "our DFT code", "energy_above_hull_meV_per_atom": 0, "band_gap_eV": 0.81, "band_gap_with_spin_orbit_eV": 0.44, "magnetic_order": "ferromagnetic", "kind_of_order_is_decided_in_this_method": false}, "notes_on_the_results": {"notes": ["Both edges belong to the majority spin.", "The remaining notes are on the crystal's structure and ground state.", "The magnetic order is undecided, since the lowest states are too close to rank with confidence."]}, "run_times": {"this_property": ["Our DFT code, HSE06 single point with band energies, 2 runs (12 atoms, 4×4×4 k-mesh, bands at 2 k-points, spin-polarised): 82 to 86 s each on 16 vCPUs (Intel Xeon).", "Our DFT code, PBEsol+U single point, 2 runs (12 atoms, 16 k-points, spin-polarised): 9 to 10 s each on 4 vCPUs (Intel Xeon).", "Our DFT code, PBEsol+U search for the lowest filling of the orbitals (12 atoms, 16 k-points, spin-polarised, light settings): 21 s on 4 vCPUs (Intel Xeon).", "Together these used 47 vCPU-minutes."]}}